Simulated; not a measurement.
{"formula": "Cu4P3Se4", "space_group": "P-1", "property": "relaxed structure and formation energy", "method": {"name": "r²SCAN", "program": "dft", "known_error": "On compounds other than oxides and halides in our tests, it missed measured formation enthalpies by 0.06 eV per atom and volumes by 1.6% on average. Its competing phases and elements may have used one too. Put on one zero, their energies agreed within 0.13 meV per atom in nine of ten, but about one magnetic run in fifty ended in another state."}, "notes": ["The hull is built from a list of measured and predicted phases of these elements, in the same method. Most of those were relaxed by a learned potential and then loosely by DFT, which in a few left the potential's cell as it was.", "In our tests the cohesive energies of 22 transition metals missed by 0.4 eV per atom on average, and a compound carries its elements' errors in proportion.", "A label such as Cu1 counts that element's sites, in the structure's order.", "The formation energy is relative to fcc Cu, black P (measured enthalpies usually start from red P or else from white P, which lies higher) and trigonal Se.", "Our list of phases has no other structure of this formula, so none was compared.", "r²SCAN puts Cu's and Ag's filled d levels too high, so such a compound's gap is typically 0.6 to 1.1 eV too narrow, and can close."], "structure": {"cell": {"a": 6.439, "b": 7.077, "c": 10.609, "alpha": 73.28, "beta": 75.19, "gamma": 77.37}, "sites": [["Cu", "2i", 0.1144, 0.0857, 0.0931], ["Cu", "2i", 0.1472, 0.5102, 0.2572], ["Cu", "2i", 0.295, 0.7882, 0.6907], ["Cu", "2i", 0.3739, 0.1213, 0.2552], ["P", "2i", 0.096, 0.0255, 0.5678], ["P", "2i", 0.1527, 0.3932, 0.9779], ["P", "2i", 0.3328, 0.5604, 0.0466], ["Se", "2i", 0.1943, 0.8424, 0.2917], ["Se", "2i", 0.2315, 0.4522, 0.7527], ["Se", "2i", 0.2904, 0.275, 0.4373], ["Se", "2i", 0.2925, 0.878, 0.9089]], "relaxed_in": "r²SCAN", "before_relaxation": {"source": "a calculated one from the Materials Cloud three-dimensional crystals database, as copied in the data set Massive Atomic Diversity", "space_group": "P-1", "cell": {"a": 6.339, "b": 6.972, "c": 10.438, "alpha": 73.78, "beta": 75.5, "gamma": 77.31}, "sites": [["Cu", "2i", 0.1102, 0.079, 0.0912], ["Cu", "2i", 0.1385, 0.5146, 0.2616], ["Cu", "2i", 0.3114, 0.7846, 0.6888], ["Cu", "2i", 0.349, 0.1464, 0.2442], ["P", "2i", 0.0993, 0.0223, 0.5689], ["P", "2i", 0.153, 0.3892, 0.9784], ["P", "2i", 0.3322, 0.5589, 0.0501], ["Se", "2i", 0.199, 0.8411, 0.2915], ["Se", "2i", 0.2404, 0.4476, 0.7495], ["Se", "2i", 0.292, 0.2805, 0.4402], ["Se", "2i", 0.2951, 0.8796, 0.9072]]}}, "values": {"formation_energy_eV_per_atom": -0.189, "energy_above_hull_meV_per_atom": 7, "cohesive_energy_eV_per_atom": 3.45, "band_gap_eV": 1.07, "gap_is_direct": false, "least_direct_gap_eV": 1.26, "density_g_per_cm3": 4.98, "volume_Å3_per_atom": 20.09, "magnetic_order": "none", "dimensions_of_bonding": 3, "is_polar": false, "nearest_neighbours_Å": {"Cu–P": 2.19, "P–P": 2.19, "P–Se": 2.24, "Cu–Se": 2.37}, "neighbours": {"Cu1, Cu2 and Cu3": "1 P at 2.19 to 2.22 Å, 3 Se at 2.37 to 2.67 Å and 1 Cu at 2.59 to 2.82 Å [CuPSe₃, with angles of 95 to 142°]", "Cu4": "3 Se (1 at 2.37 and 2 at 2.39 Å) and 3 Cu (1 at 2.59, 1 at 2.78 and 1 at 2.82 Å)", "P1": "1 Cu at 2.19 Å, 1 P at 2.26 Å and 2 Se at 2.28 and 2.30 Å", "P2 and P3": "2 P at 2.19 to 2.24 Å, 1 Cu at 2.20 to 2.22 Å and 1 Se at 2.24 to 2.30 Å", "Se1": "1 P at 2.28 Å and 3 Cu (1 at 2.39, 1 at 2.40 and 1 at 2.57 Å)", "Se2": "1 P at 2.24 Å and 2 Cu at 2.37 and 2.42 Å", "Se3": "1 P at 2.30 Å and 3 Cu (1 at 2.37, 1 at 2.38 and 1 at 2.67 Å)", "Se4": "1 P at 2.30 Å and 4 Cu at 2.39 to 2.66 Å"}, "lowest_mixture_of_other_formulas": [{"formula": "Cu3PSe4", "space_group": "Pmn2_1", "share_of_atoms": 0.727, "formation_energy_eV_per_atom": -0.206, "structure_is_from": "the Materials Project"}, {"formula": "CuP2", "space_group": "P2_1/c", "share_of_atoms": 0.273, "formation_energy_eV_per_atom": -0.169, "structure_is_from": "the Materials Project"}], "energy_above_that_mixture_meV_per_atom": 7}, "notes_on_the_results": {"notes": ["DFT reaches this structure both by itself and after a learned potential has taken the relaxation's first steps. No distortion of lower symmetry was looked for, except any that an order of spins or orbitals brings, so the crystal may be unstable against one.", "Through its 3 Se, each Cu shares an edge with 0 to 1 Cu, and corners with 4 to 6 Cu (Cu–Se–Cu 71 to 156°). That count leaves out P.", "The relaxed crystal is itself among the listed phases, one from OQMD.", "No moments survive from a start with parallel spins.", "The band gap is indirect, from a point near k = (−0.07, 0.36, 0.43) to a point near k = (0.54, 0.11, 0.22). The least direct gap lies at a point near k = (−0.45, 0.12, 0.2). Here k is in the reciprocal axes of the conventional cell."]}, "run_times": {"relaxation_and_ground_state": ["The learned potential PET-MAD, first guess at the structure, which DFT may not use (22 atoms): 12 s on 4 vCPUs (Intel Xeon).", "r²SCAN single point, 3 runs (22 atoms): from 13 s (24 k-points, spin-polarised) to 21 s (90 k-points) on 16 vCPUs (AMD EPYC), summing to 48 s.", "r²SCAN relaxation, 2 runs (22 atoms): 13 s (18 k-points, 7 steps) and 21 s (24 k-points, 8 steps) on 16 vCPUs (AMD EPYC).", "r²SCAN single point with band energies, 4 runs (22 atoms, 24 k-points): from 13 s (bands at 60 k-points) to 25 s (bands at 118 k-points) on 16 vCPUs (AMD EPYC), summing to 69 s.", "Together these used 41 vCPU-minutes."]}}